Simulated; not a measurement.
{"molecule": "MoCpCl(CO)3", "what": "How tricarbonylchloro(cyclopentadienyl)molybdenum ionises, takes up an electron and breaks into ions, in the gas", "formula": "C8H5ClMoO3", "ligands": {"Cp": "cyclopentadienyl", "CO": "carbonyl"}, "about": "Each species is calculated as one molecule in vacuum, in its lowest form found. Molecules are chosen to fill series, and some have never been made.", "series": ["The ions of MoCp(CO)3X, in the gas", "The ions of MoCpCl(CO)ₙ, in the gas", "Ions by the loss of Cp from MoCp(CO)3X, in the gas", "Ions by the loss of Cp from MoCpCl(CO)ₙ, in the gas", "Ions by the loss of X from MoCp(CO)3X, in the gas", "Ions by the loss of Cl from MoCpCl(CO)ₙ, in the gas", "Ions by the loss of CO from MoCp(CO)3X, in the gas", "Ions by the loss of CO from MoCpCl(CO)ₙ, in the gas"], "method": {"program": "PySCF 2.15.1, with density fitting. Our own code converges most of its orbitals, by direct minimisation, moves the atoms, and does some of its sums in a faster order.", "structures": "Relaxed in ωB97X-D3(BJ) and def2-TZVP (def2-SVP on C and H past 12 atoms), with core potentials beyond Kr, and with diffuse s and p functions for an anion. Differences of its forces gave the harmonic vibrations. Hirshfeld's charges and spins rest on spherical, spin-restricted Hartree–Fock atoms in their ground configurations, with fractional fillings.", "search": "A neutral's shapes, conformers and spins were searched with the learned potential OrbMol-v2, and then with DFT. Each ion was relaxed in its likely spins, first in def2-SVP, from the neutral's structure, from forms that the potential proposed and, with up to 8 atoms, from stretched and bent ones. It's the lowest form that any start reached, even if its bonds changed. Other isomers weren't searched for, and may lie lower.", "energies": "Differences of single points on those structures, with all electrons and scalar relativity (X2C), in x2c-TZVPPall with diffuse s, p and d functions (on H, x2c-TZVPall with a diffuse s). Each electronic state is the lowest found in ωB97X-D3(BJ), and the other methods start from it. Open shells are unrestricted, and so is a singlet where that was found to lower it. The main method is ωB97M-V, whose VV10 term is added after convergence, and B2GP-PLYP is a double hybrid. Each species has the spin that is lowest in ωB97M-V, unless all three other functionals put another lower. PBE0, and r²SCAN more so, tend to spread a hole or an extra electron too widely, which makes such ions too stable. An anion counts only if it holds its electron, in ωB97M-V and at its own structure, since the energy of one that doesn't depends on the basis.", "shared_terms": "Every method's value includes the same spin–orbit shift, from two-component X2C with Boettger's screening, in a split-valence basis, with 30% exact and 70% non-collinear Slater exchange, whose spin part is scaled where a transition metal's spin would otherwise change. In tests that scaling itself lowered a state by up to 0.14 eV (2% of an ionisation energy), and which states had it isn't recorded. The shift can also miss much of a degenerate level's lowering, which matters most in small radicals of heavy metals. Adiabatic values and thresholds are for 0 K, with the same unscaled zero-point energies. Vertical ones have none. An affinity is positive where the anion lies below the neutral.", "neutrals_whose_search_was_refined_in_PBE0-D3(BJ)_in_dft": ["Cp", "MoCp(CO)3", "CO"]}, "checks_against_measurements": ["On 24 measured vertical ionisation energies of transition metals' compounds (d⁰ and d¹⁰ halides and oxides, metallocenes and two carbonyls), ωB97M-V is off by a mean of 0.22 eV (2.3%), which passes the limit of 5% that was set beforehand, as do its trends. It had no case like this one, so this counts as unchecked.", "On 23 measured adiabatic ionisation energies of transition metals' compounds (small oxides, carbonyls, Cp compounds and three monofluorides), ωB97M-V is off by a mean of 0.22 eV (2.9%), which passes the limit of 5% that was set beforehand, as do its trends. It had no case like this one, so this counts as unchecked.", "On 36 measured adiabatic electron affinities of transition metals' compounds (mostly oxides and carbonyls, with only two halides), ωB97M-V is off by a mean of 0.20 eV (9.8%), which passes the limit of 12% that was set beforehand, as do its trends. It had no case like this one, so this counts as unchecked.", "On 14 measured vertical detachment energies (two thirds of them of metal halides' closed-shell anions), ωB97M-V is off by a mean of 0.13 eV (2.7%), but that is too few to judge. It gave no value for 1 more. Its mean signed error is -2.0%, and its largest is 0.22 eV. Its differences between related molecules are 17% off, and 5 of the 5 that are clearly not zero have the right sign. The other methods' mean errors are PBE0-D3(BJ) 11.1% on 14, r²SCAN-D4 15.0% on 14, B2GP-PLYP-D3(BJ) 5.4% on 14, CCSD(T) 1.2% on 14.", "On 16 measured thresholds of dissociative ionisation (of halomethanes, three hydrides and three carbonyls), ωB97M-V is off by a mean of 0.25 eV (2.1%), which passes the limit of 3% that was set beforehand, as do its trends. It had no case like this one, so this counts as unchecked.", "Vertical affinities and the other thresholds have no check of their own."], "check_of_the_search": "120 of these molecules, of up to 25 atoms, were drawn at random and calculated again from other starts, with twice the search. Of 63 main-group ones, 59 kept their ionisation energies and adiabatic affinity within 0.05 eV (about 0.5% of an ionisation energy), and in 1 a value changed by over 0.2 eV or only one search found the ion. Of 57 with a transition metal, 54 kept their ionisation energies and adiabatic affinity within 0.05 eV (about 0.5% of an ionisation energy), and in none a value changed by over 0.2 eV or only one search found the ion.", "check_in_a_second_code": "Psi4 1.11 repeated ωB97M-V's single points for 56 small molecules drawn at random, from its own first guess and with no search for the electronic state. Of 99 adiabatic ionisation energies and affinities, 88 agree within 0.02 eV (about 0.2% of an ionisation energy, or 1% of an affinity), and 9 differ by over 0.1 eV. In 8 of those Psi4's total energies are the higher, as they would be if it stopped in a higher state. The median difference is 0.3 meV. ", "doubts": ["Some of these results are doubtful; see the notes after them."], "ionisation": {"vertical_ionisation_energy": {"eV": {"ωB97M-V": 7.9, "PBE0-D3(BJ)": 7.93, "r²SCAN-D4": 7.92, "B2GP-PLYP-D3(BJ)": 8.01}, "agreement": "They agree on its sign, and span 0.11 eV (1% of ωB97M-V's).", "of_which_eV": {"spin–orbit": 0.0}}, "adiabatic_ionisation_energy": {"eV": {"ωB97M-V": 7.34, "PBE0-D3(BJ)": 7.5, "r²SCAN-D4": 7.56, "B2GP-PLYP-D3(BJ)": 7.58}, "agreement": "They agree on its sign, and span 0.24 eV (3% of ωB97M-V's).", "of_which_eV": {"zero-point": -0.01, "spin–orbit": 0.0}}, "the_ion's_relaxation_from_the_neutral's_structure_in_ωB97M-V_eV": -0.55, "the_orbital_that_is_emptied_in_ωB97M-V": {"percent_on": {"Mo 4d": 58, "C 2p": 15, "O 2p": 14, "Cl 3p": 8}, "rms_radius_Å": 1.9, "without_that_electron_it_is_a": "doublet"}}, "attachment": {"vertical_electron_affinity": {"eV": {"ωB97M-V": 0.56, "PBE0-D3(BJ)": 0.8, "r²SCAN-D4": 0.89, "B2GP-PLYP-D3(BJ)": 0.75}, "agreement": "They agree on its sign, and span 0.33 eV (59% of ωB97M-V's).", "of_which_eV": {"spin–orbit": 0.0}}, "adiabatic_electron_affinity": {"eV": {"ωB97M-V": 1.47, "PBE0-D3(BJ)": 1.65, "r²SCAN-D4": 1.83, "B2GP-PLYP-D3(BJ)": 1.64}, "agreement": "They agree on its sign, and span 0.36 eV (24% of ωB97M-V's).", "of_which_eV": {"zero-point": 0.06, "spin–orbit": 0.0}}, "anion's_vertical_detachment_energy": {"eV": {"ωB97M-V": 2.19, "PBE0-D3(BJ)": 2.3, "r²SCAN-D4": 2.33, "B2GP-PLYP-D3(BJ)": 2.25}, "agreement": "They agree on its sign, and span 0.14 eV (6% of ωB97M-V's).", "of_which_eV": {"spin–orbit": 0.0}}, "the_ion's_relaxation_from_the_neutral's_structure_in_ωB97M-V_eV": -0.85, "the_extra_electron's_orbital_in_the_relaxed_anion_in_ωB97M-V": {"percent_on": {"Mo 4d": 36, "C 2p": 32, "Cl 3p": 14, "O 2p": 11}, "rms_radius_Å": 2.3, "without_that_electron_it_is_a": "singlet"}}, "breaking": {"a_threshold_is": "The least energy that an electron has to bring, for two parts at rest in their lowest forms. An ion can appear later than that, since no barrier or rate of breaking is calculated, and attachment happens only at the molecule's resonances, which aren't calculated either. A negative threshold means that the step gives out energy. To break a bond into neutrals or an ion pair, an electron usually has to excite the molecule first, which can take several eV more than the energy given. Only the breaks that are listed were calculated, and another, such as one within a ligand or the loss of H2 or HX, may need less.", "breaks": [{"parts": [{"species": "MoCl(CO)3", "name": "tricarbonylchloromolybdenum", "spins": {"MoCl(CO)3": "doublet", "MoCl(CO)3⁺": "triplet", "MoCl(CO)3⁻": "singlet"}, "in_ωB97M-V_eV": {"adiabatic ionisation energy": 8.14, "adiabatic electron affinity": 3.22}}, {"species": "Cp", "name": "cyclopentadienyl radical", "spins": {"Cp": "doublet", "Cp⁺": "triplet", "Cp⁻": "singlet"}, "in_ωB97M-V_eV": {"adiabatic ionisation energy": 8.32, "adiabatic electron affinity": 1.78}}], "thresholds": [{"bond dissociation energy at 0 K": "MoCpCl(CO)3 → MoCl(CO)3 + Cp", "eV": {"ωB97M-V": 3.45, "PBE0-D3(BJ)": 3.3, "r²SCAN-D4": 3.12, "B2GP-PLYP-D3(BJ)": 3.66}, "agreement": "They agree on its sign, and span 0.54 eV (16% of ωB97M-V's).", "of_which_eV": {"zero-point": -0.23, "spin–orbit": 0.0}}, {"dissociative ionisation": "e⁻ + MoCpCl(CO)3 → MoCl(CO)3⁺ + Cp + 2 e⁻", "eV": {"ωB97M-V": 11.59, "PBE0-D3(BJ)": 11.72, "r²SCAN-D4": 11.64, "B2GP-PLYP-D3(BJ)": 12.17}, "agreement": "They agree on its sign, and span 0.58 eV (5% of ωB97M-V's).", "of_which_eV": {"zero-point": -0.24, "spin–orbit": 0.0}, "dissociation_energy_of_MoCpCl(CO)3⁺_into_these_in_ωB97M-V_eV": 4.25}, {"dissociative ionisation": "e⁻ + MoCpCl(CO)3 → MoCl(CO)3 + Cp⁺ + 2 e⁻", "eV": {"ωB97M-V": 11.77, "PBE0-D3(BJ)": 11.54, "r²SCAN-D4": 11.32, "B2GP-PLYP-D3(BJ)": 11.84}, "agreement": "They agree on its sign, and span 0.52 eV (4% of ωB97M-V's).", "of_which_eV": {"zero-point": -0.15, "spin–orbit": 0.0}, "dissociation_energy_of_MoCpCl(CO)3⁺_into_these_in_ωB97M-V_eV": 4.43}, {"dissociative attachment": "e⁻ + MoCpCl(CO)3 → MoCl(CO)3⁻ + Cp", "eV": {"ωB97M-V": 0.23, "PBE0-D3(BJ)": -0.15, "r²SCAN-D4": -0.39, "B2GP-PLYP-D3(BJ)": -0.04}, "agreement": "They disagree on its sign, and span 0.62 eV (270% of ωB97M-V's).", "of_which_eV": {"zero-point": -0.21, "spin–orbit": 0.0}, "dissociation_energy_of_MoCpCl(CO)3⁻_into_these_in_ωB97M-V_eV": 1.71}, {"dissociative attachment": "e⁻ + MoCpCl(CO)3 → MoCl(CO)3 + Cp⁻", "eV": {"ωB97M-V": 1.67, "PBE0-D3(BJ)": 1.56, "r²SCAN-D4": 1.43, "B2GP-PLYP-D3(BJ)": 1.82}, "agreement": "They agree on its sign, and span 0.39 eV (23% of ωB97M-V's).", "of_which_eV": {"zero-point": -0.22, "spin–orbit": 0.0}, "dissociation_energy_of_MoCpCl(CO)3⁻_into_these_in_ωB97M-V_eV": 3.14}, {"ion pair": "e⁻ + MoCpCl(CO)3 → MoCl(CO)3⁻ + Cp⁺ + e⁻", "eV": {"ωB97M-V": 8.55, "PBE0-D3(BJ)": 8.09, "r²SCAN-D4": 7.8, "B2GP-PLYP-D3(BJ)": 8.15}, "agreement": "They agree on its sign, and span 0.75 eV (9% of ωB97M-V's).", "of_which_eV": {"zero-point": -0.13, "spin–orbit": 0.0}}]}, {"parts": [{"species": "MoCp(CO)3", "name": "tricarbonyl(cyclopentadienyl)molybdenum", "spins": {"MoCp(CO)3": "doublet", "MoCp(CO)3⁺": "singlet", "MoCp(CO)3⁻": "singlet"}, "in_ωB97M-V_eV": {"adiabatic ionisation energy": 7.14, "adiabatic electron affinity": 2.32}}, {"species": "Cl", "name": "chlorine atom", "spins": {"Cl": "doublet", "Cl⁺": "triplet", "Cl⁻": "singlet"}, "in_ωB97M-V_eV": {"adiabatic ionisation energy": 12.99, "adiabatic electron affinity": 3.59}}], "thresholds": [{"bond dissociation energy at 0 K": "MoCpCl(CO)3 → MoCp(CO)3 + Cl", "eV": {"ωB97M-V": 3.18, "PBE0-D3(BJ)": 3.08, "r²SCAN-D4": 3.09, "B2GP-PLYP-D3(BJ)": 3.13}, "agreement": "They agree on its sign, and span 0.10 eV (3% of ωB97M-V's).", "of_which_eV": {"zero-point": -0.06, "spin–orbit": -0.04}}, {"dissociative ionisation": "e⁻ + MoCpCl(CO)3 → MoCp(CO)3⁺ + Cl + 2 e⁻", "eV": {"ωB97M-V": 10.32, "PBE0-D3(BJ)": 10.44, "r²SCAN-D4": 10.56, "B2GP-PLYP-D3(BJ)": 10.47}, "agreement": "They agree on its sign, and span 0.24 eV (2% of ωB97M-V's).", "of_which_eV": {"zero-point": -0.05, "spin–orbit": -0.04}, "dissociation_energy_of_MoCpCl(CO)3⁺_into_these_in_ωB97M-V_eV": 2.98}, {"dissociative ionisation": "e⁻ + MoCpCl(CO)3 → MoCp(CO)3 + Cl⁺ + 2 e⁻", "eV": {"ωB97M-V": 16.17, "PBE0-D3(BJ)": 16.05, "r²SCAN-D4": 16.12, "B2GP-PLYP-D3(BJ)": 16.02}, "agreement": "They agree on its sign, and span 0.15 eV (1% of ωB97M-V's).", "of_which_eV": {"zero-point": -0.06, "spin–orbit": -0.01}, "dissociation_energy_of_MoCpCl(CO)3⁺_into_these_in_ωB97M-V_eV": 8.82}, {"dissociative attachment": "e⁻ + MoCpCl(CO)3 → MoCp(CO)3⁻ + Cl", "eV": {"ωB97M-V": 0.86, "PBE0-D3(BJ)": 0.58, "r²SCAN-D4": 0.49, "B2GP-PLYP-D3(BJ)": 0.42}, "agreement": "They agree on its sign, and span 0.44 eV (51% of ωB97M-V's).", "of_which_eV": {"zero-point": -0.09, "spin–orbit": -0.04}, "dissociation_energy_of_MoCpCl(CO)3⁻_into_these_in_ωB97M-V_eV": 2.33}, {"dissociative attachment": "e⁻ + MoCpCl(CO)3 → MoCp(CO)3 + Cl⁻", "eV": {"ωB97M-V": -0.4, "PBE0-D3(BJ)": -0.44, "r²SCAN-D4": -0.48, "B2GP-PLYP-D3(BJ)": -0.38}, "agreement": "They agree on its sign, and span 0.10 eV (25% of ωB97M-V's).", "of_which_eV": {"zero-point": -0.06, "spin–orbit": 0.0}, "dissociation_energy_of_MoCpCl(CO)3⁻_into_these_in_ωB97M-V_eV": 1.07}, {"ion pair": "e⁻ + MoCpCl(CO)3 → MoCp(CO)3⁺ + Cl⁻ + e⁻", "eV": {"ωB97M-V": 6.73, "PBE0-D3(BJ)": 6.92, "r²SCAN-D4": 6.99, "B2GP-PLYP-D3(BJ)": 6.96}, "agreement": "They agree on its sign, and span 0.26 eV (4% of ωB97M-V's).", "of_which_eV": {"zero-point": -0.05, "spin–orbit": 0.0}}]}, {"parts": [{"species": "MoCpCl(CO)2", "name": "dicarbonylchloro(cyclopentadienyl)molybdenum", "spins": {"MoCpCl(CO)2": "singlet", "MoCpCl(CO)2⁺": "doublet", "MoCpCl(CO)2⁻": "doublet"}, "in_ωB97M-V_eV": {"adiabatic ionisation energy": 7.02, "adiabatic electron affinity": 2.12}}, {"species": "CO", "name": "carbon monoxide", "spins": {"CO": "singlet", "CO⁺": "doublet"}, "in_ωB97M-V_eV": {"adiabatic ionisation energy": 14.21}, "notes": ["No form of CO⁻ was found that holds its electron and lies less than 1 eV above CO, in ωB97X-D3(BJ) and without zero-point energy."]}], "thresholds": [{"bond dissociation energy at 0 K": "MoCpCl(CO)3 → MoCpCl(CO)2 + CO", "eV": {"ωB97M-V": 1.16, "PBE0-D3(BJ)": 1.38, "r²SCAN-D4": 1.39, "B2GP-PLYP-D3(BJ)": 1.33}, "agreement": "They agree on its sign, and span 0.23 eV (20% of ωB97M-V's).", "of_which_eV": {"zero-point": -0.11, "spin–orbit": 0.0}}, {"dissociative ionisation": "e⁻ + MoCpCl(CO)3 → MoCpCl(CO)2⁺ + CO + 2 e⁻", "eV": {"ωB97M-V": 8.17, "PBE0-D3(BJ)": 8.49, "r²SCAN-D4": 8.55, "B2GP-PLYP-D3(BJ)": 8.54}, "agreement": "They agree on its sign, and span 0.38 eV (5% of ωB97M-V's).", "of_which_eV": {"zero-point": -0.11, "spin–orbit": 0.0}, "dissociation_energy_of_MoCpCl(CO)3⁺_into_these_in_ωB97M-V_eV": 0.83}, {"dissociative ionisation": "e⁻ + MoCpCl(CO)3 → MoCpCl(CO)2 + CO⁺ + 2 e⁻", "eV": {"ωB97M-V": 15.37, "PBE0-D3(BJ)": 15.36, "r²SCAN-D4": 15.22, "B2GP-PLYP-D3(BJ)": 15.36}, "agreement": "They agree on its sign, and span 0.15 eV (1% of ωB97M-V's).", "of_which_eV": {"zero-point": -0.1, "spin–orbit": 0.0}, "dissociation_energy_of_MoCpCl(CO)3⁺_into_these_in_ωB97M-V_eV": 8.03}, {"dissociative attachment": "e⁻ + MoCpCl(CO)3 → MoCpCl(CO)2⁻ + CO", "eV": {"ωB97M-V": -0.96, "PBE0-D3(BJ)": -0.81, "r²SCAN-D4": -0.87, "B2GP-PLYP-D3(BJ)": -0.89}, "agreement": "They agree on its sign, and span 0.15 eV (16% of ωB97M-V's).", "of_which_eV": {"zero-point": -0.16, "spin–orbit": 0.0}, "dissociation_energy_of_MoCpCl(CO)3⁻_into_these_in_ωB97M-V_eV": 0.51}, {"ion pair": "e⁻ + MoCpCl(CO)3 → MoCpCl(CO)2⁻ + CO⁺ + e⁻", "eV": {"ωB97M-V": 13.25, "PBE0-D3(BJ)": 13.16, "r²SCAN-D4": 12.96, "B2GP-PLYP-D3(BJ)": 13.13}, "agreement": "They agree on its sign, and span 0.29 eV (2% of ωB97M-V's).", "of_which_eV": {"zero-point": -0.15, "spin–orbit": 0.0}}]}], "notes": ["In ωB97M-V the lowest dissociative ionisation here is e⁻ + MoCpCl(CO)3 → MoCpCl(CO)2⁺ + CO + 2 e⁻, at 8.17 eV. It's the lowest in the other methods too.", "In ωB97M-V the lowest dissociative attachment here is e⁻ + MoCpCl(CO)3 → MoCpCl(CO)2⁻ + CO, at -0.96 eV. It's the lowest in the other methods too."]}, "structures": [{"species": "MoCpCl(CO)3", "spin": "singlet", "spins_relaxed": ["singlet", "triplet", "quintet"], "starts_relaxed": {"by the learned potential": 38, "by DFT": 5}, "in_ωB97X-D3(BJ)": {"parts": [{"part": "Mo", "count": 1, "Hirshfeld_charge_e": 0.35}, {"part": "Cp", "count": 1, "distances_Å": {"Mo–C": [2.268, 2.269, 2.334, 2.334, 2.377]}, "Hirshfeld_charge_e": 0.06}, {"part": "Cl", "count": 1, "distances_Å": {"Mo–Cl": 2.476}, "Hirshfeld_charge_e": -0.32}, {"part": "CO", "count": 2, "distances_Å": {"Mo–C": 2.021}, "Hirshfeld_charge_e": -0.02}, {"part": "CO", "count": 1, "distances_Å": {"Mo–C": 1.991}, "Hirshfeld_charge_e": -0.05}], "angles_degrees": {"C–Mo–C": [79, 110], "C–Mo–Cl": [76, 136], "C–Mo–Cp": [113, 125], "Cl–Mo–Cp": [111]}, "zero_point_energy_eV": 3.067, "atoms_Å": "Mo 0.000 0.000 0.000; C -1.475 1.398 1.232; C -0.815 2.173 0.244; C -1.175 1.642 -1.033; C -2.050 0.528 -0.816; C -2.225 0.376 0.595; H -1.357 1.515 2.308; H -0.171 3.031 0.430; H -0.881 2.048 -2.000; H -2.537 -0.066 -1.588; H -2.838 -0.373 1.094; Cl 0.949 -0.306 2.266; C 1.926 0.578 -0.200; O 2.995 0.957 -0.310; C -0.090 -1.997 0.293; O -0.191 -3.118 0.473; C 0.418 -0.676 -1.825; O 0.653 -1.061 -2.878"}}, {"species": "MoCpCl(CO)3⁺", "spin": "doublet", "⟨S²⟩_in_ωB97M-V": 0.76, "spins_relaxed": ["doublet", "quartet"], "starts_relaxed": {"by the learned potential": 30, "by DFT": 4}, "in_ωB97X-D3(BJ)": {"parts": [{"part": "Mo", "count": 1, "Hirshfeld_charge_e": 0.46, "Hirshfeld_spin": 0.64}, {"part": "Cp", "count": 1, "distances_Å": {"Mo–C": [2.257, 2.257, 2.317, 2.318, 2.365]}, "Hirshfeld_charge_e": 0.35, "Hirshfeld_spin": 0.05}, {"part": "Cl", "count": 1, "distances_Å": {"Mo–Cl": 2.37}, "Hirshfeld_charge_e": -0.2, "Hirshfeld_spin": 0.14}, {"part": "CO", "count": 2, "distances_Å": {"Mo–C": 2.113}, "Hirshfeld_charge_e": 0.15, "Hirshfeld_spin": 0.03}, {"part": "CO", "count": 1, "distances_Å": {"Mo–C": 2.041}, "Hirshfeld_charge_e": 0.09, "Hirshfeld_spin": 0.11}], "angles_degrees": {"C–Mo–C": [86, 142], "C–Mo–Cl": [76, 119], "C–Mo–Cp": [108, 115], "Cl–Mo–Cp": [126]}, "zero_point_energy_eV": 3.06, "atoms_Å": "Mo 0.000 0.000 0.000; C -1.532 1.418 1.112; C -0.820 2.163 0.139; C -1.090 1.602 -1.157; C -1.977 0.497 -0.969; C -2.242 0.391 0.439; H -1.503 1.578 2.190; H -0.203 3.040 0.342; H -0.746 2.001 -2.112; H -2.436 -0.104 -1.754; H -2.908 -0.331 0.914; Cl 1.191 -0.619 1.954; C 1.767 1.155 -0.094; O 2.719 1.755 -0.108; C -0.712 -1.942 0.439; O -1.066 -2.975 0.706; C 0.577 -0.770 -1.800; O 0.842 -1.157 -2.831"}}, {"species": "MoCpCl(CO)3⁻", "spin": "doublet", "⟨S²⟩_in_ωB97M-V": 0.76, "spins_relaxed": ["doublet", "quartet"], "starts_relaxed": {"by the learned potential": 34, "by DFT": 4}, "in_ωB97X-D3(BJ)": {"parts": [{"part": "Mo", "count": 1, "Hirshfeld_charge_e": 0.35, "Hirshfeld_spin": 0.37}, {"part": "Cp", "count": 1, "distances_Å": {"Mo–C": [2.381, 2.381, 2.425, 2.425, 2.498]}, "Hirshfeld_charge_e": -0.29, "Hirshfeld_spin": 0.16}, {"part": "Cl", "count": 1, "distances_Å": {"Mo–Cl": 2.785}, "Hirshfeld_charge_e": -0.47, "Hirshfeld_spin": 0.14}, {"part": "CO", "count": 2, "distances_Å": {"Mo–C": 1.976}, "Hirshfeld_charge_e": -0.17, "Hirshfeld_spin": 0.09}, {"part": "CO", "count": 1, "distances_Å": {"Mo–C": 1.929}, "Hirshfeld_charge_e": -0.24, "Hirshfeld_spin": 0.16}], "angles_degrees": {"C–Mo–C": [83, 96], "C–Mo–Cl": [76, 148], "C–Mo–Cp": [111, 131], "Cl–Mo–Cp": [101]}, "zero_point_energy_eV": 3.004, "atoms_Å": "Mo 0.000 0.000 0.000; C -1.548 1.463 1.305; C -0.895 2.233 0.308; C -1.304 1.742 -0.966; C -2.170 0.630 -0.748; C -2.291 0.440 0.659; H -1.387 1.547 2.377; H -0.224 3.072 0.488; H -1.008 2.142 -1.936; H -2.652 0.032 -1.522; H -2.875 -0.334 1.156; Cl 0.768 -0.084 2.676; C 1.943 0.353 -0.052; O 3.070 0.587 -0.147; C 0.162 -1.930 0.388; O 0.213 -3.071 0.558; C 0.298 -0.583 -1.814; O 0.485 -0.939 -2.910"}}], "notes_on_the_results": {"doubts": ["ωB97M-V lies 0.40 eV outside the other functionals' range for e⁻ + MoCpCl(CO)3 → MoCl(CO)3⁻ + Cp⁺ + e⁻ (and over 0.3 eV for 1 more threshold), so the main value is unsure. In smaller compounds of transition metals where it did so, CCSD(T) usually lay towards the others.", "The triplet of MoCpCl(CO)2 lies too close to its singlet to be sure of its spin."]}, "run_times": ["search over shapes, conformers and spins, with the learned potential OrbMol-v2, 3 runs (8 to 18 atoms): 24 to 123 s each on 4 vCPUs (AMD EPYC, Intel Xeon).", "ωB97X-D3(BJ) relaxations of a neutral species, with its vibrations, and its single points in four functionals and with spin–orbit coupling, and its ions at that structure, its Hartree–Fock orbitals and its dipole in small fields, in PySCF, 3 runs (16 to 18 atoms): 2,002 to 2,826 s each on 16 vCPUs (AMD EPYC, Intel Xeon).", "search over the ions' shapes, conformers and spins, with the learned potential OrbMol-v2, 5 runs (8 to 18 atoms): 28 to 252 s each on 4 vCPUs (AMD EPYC, Intel Xeon).", "ωB97X-D3(BJ) relaxations of a cation, with its vibrations, and its single points in four functionals and with spin–orbit coupling, in PySCF, 3 runs (16 to 18 atoms): 1,900 to 2,404 s each on 16 vCPUs (AMD EPYC, Intel Xeon).", "ωB97X-D3(BJ) relaxations of an anion, with its vibrations, and its single points in four functionals and with spin–orbit coupling, in PySCF, 3 runs (16 to 18 atoms): 1,820 to 3,239 s each on 16 vCPUs (AMD EPYC, Intel Xeon).", "ωB97X-D3(BJ) relaxations of a neutral species, with its vibrations, and its single points in four functionals and with spin–orbit coupling, and its ions at that structure, its Hartree–Fock orbitals and its dipole in small fields, in PySCF (8 atoms): 3,016 s on 8 vCPUs (AMD EPYC).", "ωB97X-D3(BJ) relaxations of a cation, with its vibrations, and its single points in four functionals and with spin–orbit coupling, in PySCF (8 atoms): 3,345 s on 8 vCPUs (AMD EPYC).", "ωB97X-D3(BJ) relaxations of an anion, with its vibrations, and its single points in four functionals and with spin–orbit coupling, in PySCF (8 atoms): 2,852 s on 8 vCPUs (AMD EPYC).", "ωB97X-D3(BJ) relaxations of a neutral species, with its vibrations, and its single points in four functionals and with spin–orbit coupling, and its ions at that structure, its Hartree–Fock orbitals and its dipole in small fields, in PySCF, 3 runs (1 to 10 atoms): 20 to 519 s each on 4 vCPUs (AMD EPYC).", "ωB97X-D3(BJ) relaxations of a cation, with its vibrations, and its single points in four functionals and with spin–orbit coupling, in PySCF, 3 runs (1 to 10 atoms): 14 to 537 s each on 4 vCPUs (AMD EPYC).", "ωB97X-D3(BJ) relaxations of an anion, with its vibrations, and its single points in four functionals and with spin–orbit coupling, in PySCF, 2 runs (1 to 10 atoms): 13 to 441 s each on 4 vCPUs (AMD EPYC).", "ωB97X-D3(BJ) relaxations of an anion, in PySCF (2 atoms): 14 s on 4 vCPUs (AMD EPYC)."]}